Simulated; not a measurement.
{"formula": "GeTe", "space_group": "Fm-3m", "property": "relaxed structure and ground state", "method": {"name": "r²SCAN", "program": "dft", "spin_orbit_shift_from": {"band gap": "r²SCAN+SOC", "formation energy": "r²SCAN+SOC"}, "in_general": "The crystal is relaxed with density functional theory in a plane-wave PAW code, using r²SCAN, a meta-GGA functional, with spin. DFT starts from a learned potential's guess (PET-MAD or PET-OMat) where that lies near the starting structure, and from the starting structure too where the guess goes far. A few collinear magnetic orders are tried wherever a moment survives, and the relaxation keeps the starting symmetry unless such an order lowers it. All this is at 0 K, for perfectly ordered crystals, without zero-point energy, spin–orbit coupling, a Hubbard U or long-range dispersion forces.", "caveats": ["At room temperature the crystal is rhombohedral, so a measurement may be of that form and not of this one."]}, "structure": {"cell": {"a": 5.976}, "sites": [["Ge", "4a", 0, 0, 0], ["Te", "4b", 0.5, 0.5, 0.5]], "relaxed_in": "r²SCAN", "starting_structure": "a calculated one from the Materials Project", "before_relaxation": {"space_group": "Fm-3m", "cell": {"a": 6.009}, "sites": [["Ge", "4a", 0, 0, 0], ["Te", "4b", 0.5, 0.5, 0.5]]}}, "values": {"volume_Å3_per_atom": 26.68, "density_g_per_cm3": 6.23, "formation_energy_eV_per_atom": 0.004, "cohesive_energy_eV_per_atom": 3.07, "band_gap_eV": 0.19, "least_direct_gap_eV": 0.19, "formation_energy_with_spin_orbit_eV_per_atom": 0.013, "band_gap_with_spin_orbit_eV": 0.06, "magnetic_order": "none"}, "notes_on_the_results": {"notes": ["Relaxed GeTe: space group Fm-3m, 2 atoms in the primitive cell, 26.68 Å³ per atom, 6.23 g/cm³", "Neighbours: Ge has 6 Te at 2.99 Å [GeTe₆ octahedron]. Te has 6 Ge at 2.99 Å.", "Formation energy: 0.004 eV per atom, from Ge (space group Fd-3m) and trigonal Te (space group P3_121).", "Magnetism: no moments survive from a start with parallel spins.", "Band gap (r²SCAN): 0.19 eV, direct, at L.", "Band gap in r²SCAN, with spin–orbit coupling: 0.06 eV, against 0.19 eV without it. With it the gap is direct, or nearly so. The gaps alone don't show whether the coupling has inverted the bands.", "In r²SCAN the coupling raises the formation energy by 0.009 eV per atom, to 0.013."]}, "run_times": {"this_calculation": ["r²SCAN single point, 3 runs (2 atoms): from 3 s (6×6×6 k-mesh) to 7 s (6×6×6 k-mesh, spin-polarised) on 4 vCPUs (Intel Xeon), summing to 14 s.", "r²SCAN relaxation (2 atoms, 7×7×7 k-mesh, 4 steps): 5 s on 4 vCPUs (Intel Xeon).", "r²SCAN single point with band energies, 4 runs (2 atoms, 432 k-points): from 1 s (bands at 4 k-points) to 2 s (bands at 7 k-points) on 4 vCPUs, summing to 7 s.", "r²SCAN+SOC single point with band energies, 2 runs (2 atoms, 6×6×6 k-mesh): 6 s (bands at 9 k-points) and 7 s (with a search for the band edges over many further k-points) on 4 vCPUs.", "Together these used 2.6 vCPU-minutes."]}}